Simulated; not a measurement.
{"formula": "Sr2NiPt3Ga4", "space_group": "P-4m2", "property": "Bader charges", "method": {"name": "r²SCAN, with Bader's analysis of the density", "program": "our DFT code", "known_error": "In our tests on over 100 crystals, our DFT code's and VASP's mean charges of an element differed by 0.01 e in the median, and by about 0.3 e at most, in perchlorates, where our DFT code's match a calculation with all the electrons."}, "notes": ["Sites are numbered by element in the order of the structure's list, and are given only where an element's atoms differ by 0.05 e or more.", "A Bader charge is not an oxidation state: in a salt it's usually smaller, and in an alloy it also counts how the atoms share the space.", "Our own script averages the atoms' charges, and gives any maximum of the density on a bond between two like atoms of a non-metal or metalloid to those atoms.", "Electrons between the atoms, as in an electride, count as an atom's unless the density has a maximum there.", "The values leave out spin–orbit coupling."], "structure": {"cell": {"a": 4.344, "c": 10.233}, "sites": [["Sr", "2g", 0, 0.5, 0.2444], ["Ni", "1a", 0, 0, 0], ["Pt", "1b", 0.5, 0.5, 0], ["Pt", "2g", 0, 0.5, 0.6323], ["Ga", "1c", 0.5, 0.5, 0.5], ["Ga", "1d", 0, 0, 0.5], ["Ga", "2g", 0, 0.5, 0.8821]], "relaxed_in": "r²SCAN", "starting_structure": "a calculated one from the Alexandria database"}, "values": {"mean_charges_e": {"Sr": 1.43, "Ni": -0.3, "Pt": -1.37, "Ga": 0.39}, "charges_of_unlike_sites_e": {"Pt1": -1.21, "Pt2": -1.44, "Ga1": 0.49, "Ga2": 0.5, "Ga3": 0.28}, "mean_basin_volumes_Å3": {"Sr": 17.7, "Ni": 16.6, "Pt": 26.5, "Ga": 15.4}}, "ground_state": {"method": "r²SCAN", "program": "our DFT code", "energy_above_hull_meV_per_atom": 12, "magnetic_order": "none"}, "run_times": {"this_property": ["Our DFT code, r²SCAN single point with Bader charges (10 atoms, 486 k-points): 50 s on 4 vCPUs (AMD EPYC)."]}}